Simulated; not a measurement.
{"material": "amorphous La₀.₈Sc₀.₂O₁.₅ on monolayer MoS₂", "family": "amorphous insulators on monolayer channels", "design": {"channel": "MoS2", "host": "La", "guest": "Sc", "share": 0.2, "nitrogen": 0}, "what": "one periodic stack of amorphous La₀.₈Sc₀.₂O₁.₅ and monolayer MoS₂, with two interfaces", "formula": "La32Mo12Sc8H8O64S24", "method": "A stack is periodic, with one perfect trigonal prismatic sheet of 12 formula units between the two faces of a film of the insulator. The film was melted and quenched alone by the learned potential PET-MAD, with every mass set to 25 u, and four hydrogens on each face, which extra anions balance (two H₂O in an oxide). Restraints kept it within 21 Å, the anions apart, and each hydrogen on an anion near its face. That potential, with D3's dispersion, laid the sheet on the film and set the stack's height. Then r²SCAN+rVV10 relaxed its atoms for up to about eight steps at Γ, and r²SCAN at one other k-point lined up the sheet and the film's middle by the potentials at their atoms. The insulator's edges are medians over 6 cells of the glass alone, which PET-MAD quenched and r²SCAN relaxed. They are from PBE0 with 1/ε∞ of exact exchange, in one snapshot of PET-MAD's zero-point and 300 K vibrations. The sheet is cut from the 2H crystal, as r²SCAN+rVV10 relaxes that. Its edges are the free sheet's in HSE06, each moved as spin–orbit coupling moves r²SCAN's. The code is our DFT code, but for the crystal, the spin–orbit shifts and the glass's ε∞, which are VASP's.", "check_against_measurements": {"summary": "This method failed its check, against 20 barriers for holes by photoemission on MoS₂ and WS₂ of one or more layers. A change of insulator was 1.31 eV off (root mean square), where 0.5 was allowed and predicting no change gives 1.28. The values were 1.0 eV off, and the worst, one each of TiO₂ and ZnO, 2.5 eV. Three changes of channel on silica were 0.95 eV off, against 0.57. Six conduction edges by internal photoemission were from 0.4 eV too low to 1.4 eV too high. These figures are from before hydrogen was tethered to the anions in the melt. The channel's gap, which the barrier for electrons subtracts, is unchecked, as are the density, the permittivity and the bonds.", "properties": {}}, "caveats": ["The barriers rest on the dipoles of the film's faces, which the potential and the assumed amount of hydrogen set, and the standard errors leave that out. The potential feels no long-range field, and nothing keeps a film unpolarised. So a stack's barriers are for the film's middle, between faces whose own can differ by 2 eV. An insulator that is grown on a sheet may meet it quite differently, and its screening of the sheet's gap isn't included.", "A stack has a gap if r²SCAN gives it over 0.3 eV at its one k-point. The others are averaged in, and the mean is unsound if they are the majority.", "By our own rule, a cell is partly crystallised if its cations' strongest Bragg peak is over half a perfect crystal's. Glassy ones have 0.15 to 0.4 of it, and some lie between.", "The hybrid's gaps of these glasses can miss those of real films by about 2 eV either way. Silica's is 9.9 eV against a measured 8.9 (Afanas'ev and Stesmans, 2000).", "The quick quench leaves defects in some films, such as molecules of water, or silicon with under four anions."], "this_stack": {"electron_barrier_ev": 3.74, "hole_barrier_ev": -0.502, "r2scan_gap_at_one_k_point_ev": 0.751}, "mean_of_all_stacks": {"electron_barrier_ev": 3.79, "hole_barrier_ev": -0.552, "percent_with_a_gap": 93.333}, "partly_crystallised": false, "strongest_bragg_peak_of_the_cations": 0.378, "closest_pair_across_without_hydrogen": {"atoms": "S–O", "angstrom": 2.78}, "hydrogens_on_no_anion": 0, "oxygens_with_two_or_more_hydrogens": 0, "quench_ps": 15.0, "structure_from_learned_potential": {"lattice_angstrom": [[11.0, 0.0, 0.0], [-5.5, 9.526, 0.0], [0.0, 0.0, 23.86]], "sites_fractional": [["Mo", 0.1649, 0.6836, 0.0769], ["S", 0.8311, 0.3492, 0.0125], ["S", 0.8302, 0.3497, 0.1429], ["Mo", 0.3311, 0.0156, 0.0769], ["S", 0.9979, 0.6828, 0.0119], ["S", 0.998, 0.6831, 0.1422], ["Mo", 0.1629, 0.1818, 0.0773], ["S", 0.8319, 0.8491, 0.0113], ["S", 0.8297, 0.8476, 0.142], ["Mo", 0.3285, 0.5171, 0.0764], ["S", 0.998, 0.1841, 0.0127], ["S", 0.9963, 0.1813, 0.1425], ["Mo", 0.4966, 0.8503, 0.0762], ["S", 0.163, 0.5163, 0.0114], ["S", 0.1651, 0.5184, 0.1423], ["Mo", 0.4967, 0.3482, 0.0761], ["S", 0.1639, 0.0157, 0.0119], ["S", 0.1639, 0.0151, 0.1423], ["Mo", 0.665, 0.6822, 0.0759], ["S", 0.3284, 0.3505, 0.0124], ["S", 0.3308, 0.3524, 0.1403], ["Mo", 0.8301, 0.015, 0.077], ["S", 0.4968, 0.6829, 0.0112], ["S", 0.498, 0.6817, 0.1401], ["Mo", 0.6637, 0.1824, 0.0772], ["S", 0.3297, 0.8496, 0.0112], ["S", 0.331, 0.8499, 0.1424], ["Mo", 0.8314, 0.516, 0.0772], ["S", 0.4975, 0.1817, 0.0114], ["S", 0.4974, 0.1836, 0.1419], ["Mo", 0.9973, 0.8489, 0.077], ["S", 0.6643, 0.514, 0.0114], ["S", 0.6624, 0.5154, 0.1413], ["Mo", 0.9978, 0.3501, 0.0777], ["S", 0.6646, 0.0172, 0.0114], ["S", 0.6635, 0.0155, 0.142], ["La", 0.1627, 0.2171, 0.8803], ["La", 0.9641, 0.5124, 0.2932], ["La", 0.1691, 0.1021, 0.6126], ["La", 0.5069, 0.5351, 0.8983], ["La", 0.4486, 0.3887, 0.5387], ["O", 0.0026, 0.0805, 0.5467], ["O", 0.5085, 0.7721, 0.2611], ["Sc", 0.3663, 0.0319, 0.4576], ["O", 0.0695, 0.4227, 0.7313], ["La", 0.4756, 0.881, 0.3427], ["O", 0.5903, 0.9096, 0.5444], ["O", 0.3443, 0.6922, 0.5981], ["O", 0.994, 0.519, 0.3936], ["La", 0.5927, 0.6223, 0.4203], ["O", 0.56, 0.722, 0.8316], ["O", 0.7691, 0.3106, 0.7517], ["La", 0.8072, 0.0587, 0.666], ["Sc", 0.4105, 0.7337, 0.5118], ["La", 0.1871, 0.9958, 0.3007], ["O", 0.1907, 0.5795, 0.5002], ["O", 0.9028, 0.6527, 0.5875], ["O", 0.2927, 0.4532, 0.8452], ["O", 0.481, 0.2865, 0.3817], ["O", 0.2462, 0.3414, 0.5822], ["O", 0.5588, 0.8942, 0.6688], ["O", 0.04, 0.3412, 0.2659], ["Sc", 0.2974, 0.2636, 0.4057], ["O", 0.0538, 0.1917, 0.6682], ["La", 0.4849, 0.524, 0.7562], ["O", 0.5713, 0.1303, 0.4575], ["O", 0.0445, 0.2081, 0.8026], ["La", 0.7947, 0.8422, 0.8287], ["La", 0.0617, 0.3285, 0.5274], ["La", 0.7328, 0.0438, 0.4684], ["Sc", 0.9204, 0.4491, 0.698], ["O", 0.4418, 0.0493, 0.2783], ["O", 0.4309, 0.0393, 0.7488], ["La", 0.2265, 0.4632, 0.6605], ["O", 0.8259, 0.8904, 0.456], ["O", 0.9832, 0.64, 0.7297], ["Sc", 0.1718, 0.5196, 0.8023], ["O", 0.5452, 0.5711, 0.3258], ["O", 0.3278, 0.2537, 0.2611], ["O", 0.8026, 0.6444, 0.3882], ["O", 0.8883, 0.0552, 0.8921], ["O", 0.0448, 0.8472, 0.4958], ["O", 0.2291, 0.9024, 0.6366], ["O", 0.1242, 0.0573, 0.3848], ["O", 0.7405, 0.4567, 0.665], ["La", 0.8359, 0.2079, 0.8211], ["O", 0.3959, 0.2936, 0.9], ["O", 0.3218, 0.2969, 0.7118], ["O", 0.9876, 0.4508, 0.8415], ["O", 0.9643, 0.9767, 0.2862], ["O", 0.5702, 0.0155, 0.8509], ["O", 0.0422, 0.9552, 0.7081], ["O", 0.6973, 0.3052, 0.8791], ["O", 0.5603, 0.3678, 0.7916], ["O", 0.4543, 0.739, 0.4264], ["O", 0.2177, 0.3485, 0.3502], ["O", 0.3357, 0.8856, 0.5153], ["O", 0.7535, 0.9881, 0.7625], ["O", 0.448, 0.2143, 0.6021], ["O", 0.2921, 0.9191, 0.3862], ["La", 0.1329, 0.714, 0.5696], ["O", 0.2533, 0.627, 0.3215], ["O", 0.7407, 0.6657, 0.7644], ["La", 0.5481, 0.2602, 0.7002], ["La", 0.1838, 0.8734, 0.7368], ["Sc", 0.045, 0.0328, 0.4691], ["O", 0.0095, 0.4579, 0.6153], ["La", 0.0403, 0.7464, 0.4089], ["La", 0.4527, 0.1624, 0.8435], ["La", 0.8101, 0.5134, 0.8194], ["O", 0.2088, 0.0795, 0.8126], ["O", 0.6977, 0.1848, 0.6311], ["La", 0.5735, 0.3279, 0.2919], ["La", 0.4711, 0.9967, 0.6013], ["O", 0.8451, 0.3005, 0.5013], ["Sc", 0.133, 0.1553, 0.7435], ["O", 0.2789, 0.1539, 0.4826], ["O", 0.7725, 0.5309, 0.2611], ["O", 0.0303, 0.7589, 0.3083], ["O", 0.5436, 0.6463, 0.5336], ["O", 0.0203, 0.2069, 0.4418], ["La", 0.7732, 0.3925, 0.5754], ["La", 0.7365, 0.3638, 0.4243], ["La", 0.7954, 0.7316, 0.2935], ["La", 0.8058, 0.7572, 0.5334], ["La", 0.211, 0.5215, 0.4068], ["La", 0.8243, 0.7, 0.6768], ["La", 0.3355, 0.5023, 0.2746], ["O", 0.3682, 0.4393, 0.452], ["La", 0.4992, 0.8607, 0.7665], ["O", 0.3392, 0.6193, 0.7404], ["O", 0.2437, 0.7441, 0.8156], ["O", 0.772, 0.8462, 0.6199], ["O", 0.6844, 0.4884, 0.4996], ["La", 0.9616, 0.1429, 0.3407], ["Sc", 0.5513, 0.7432, 0.6159], ["O", 0.7602, 0.3236, 0.3316], ["O", 0.7398, 0.6356, 0.8807], ["O", 0.5382, 0.5861, 0.6619], ["O", 0.7157, 0.0117, 0.3704], ["H", 0.322, 0.2407, 0.2209], ["H", 0.4908, 0.8053, 0.2264], ["H", 0.0062, 0.3005, 0.2294], ["H", 0.4617, 0.038, 0.2399], ["H", 0.7253, 0.3172, 0.9179], ["H", 0.2307, 0.7607, 0.8542], ["H", 0.5751, 0.9743, 0.8857], ["H", 0.8527, 0.0345, 0.9299]]}, "structure_after_r2scan": {"lattice_angstrom": [[11.0, 0.0, 0.0], [-5.5, 9.526, 0.0], [0.0, 0.0, 23.86]], "sites_fractional": [["Mo", 0.141, 0.7048, 0.0775], ["S", 0.8087, 0.3711, 0.014], ["S", 0.8093, 0.3722, 0.1446], ["Mo", 0.3094, 0.0383, 0.0776], ["S", 0.9736, 0.7035, 0.0122], ["S", 0.9746, 0.7041, 0.1441], ["Mo", 0.1408, 0.2038, 0.0774], ["S", 0.8078, 0.8695, 0.0125], ["S", 0.8064, 0.8681, 0.1436], ["Mo", 0.3068, 0.538, 0.0763], ["S", 0.974, 0.2048, 0.0126], ["S", 0.9744, 0.2022, 0.1431], ["Mo", 0.4747, 0.8709, 0.0772], ["S", 0.1392, 0.5374, 0.0116], ["S", 0.143, 0.5396, 0.1432], ["Mo", 0.4746, 0.3701, 0.077], ["S", 0.1414, 0.0367, 0.012], ["S", 0.142, 0.0372, 0.143], ["Mo", 0.6403, 0.7024, 0.077], ["S", 0.3077, 0.3709, 0.0114], ["S", 0.3078, 0.3731, 0.1416], ["Mo", 0.8076, 0.0362, 0.078], ["S", 0.4747, 0.7043, 0.0108], ["S", 0.473, 0.7024, 0.1418], ["Mo", 0.6417, 0.2041, 0.0791], ["S", 0.3081, 0.8713, 0.0118], ["S", 0.3086, 0.871, 0.1431], ["Mo", 0.8081, 0.5379, 0.0787], ["S", 0.4769, 0.2041, 0.0122], ["S", 0.4746, 0.205, 0.1438], ["Mo", 0.9743, 0.8698, 0.078], ["S", 0.6424, 0.5358, 0.0122], ["S", 0.6395, 0.5366, 0.1432], ["Mo", 0.9757, 0.3713, 0.0785], ["S", 0.6423, 0.0389, 0.0125], ["S", 0.6408, 0.0356, 0.1437], ["La", 0.1802, 0.2079, 0.8804], ["La", 0.935, 0.5091, 0.2933], ["La", 0.1805, 0.0869, 0.5988], ["La", 0.5414, 0.5243, 0.8854], ["La", 0.4617, 0.4049, 0.548], ["O", 0.9833, 0.0437, 0.5421], ["O", 0.572, 0.7956, 0.2657], ["Sc", 0.3367, 0.9977, 0.4616], ["O", 0.0654, 0.3838, 0.7305], ["La", 0.4917, 0.9074, 0.3513], ["O", 0.605, 0.9046, 0.5492], ["O", 0.3517, 0.6804, 0.5981], ["O", 0.9842, 0.5097, 0.3914], ["La", 0.586, 0.5922, 0.4188], ["O", 0.587, 0.7122, 0.8229], ["O", 0.7698, 0.3066, 0.7576], ["La", 0.8205, 0.0428, 0.665], ["Sc", 0.423, 0.7319, 0.5128], ["La", 0.1852, 0.9841, 0.304], ["O", 0.1933, 0.5834, 0.4999], ["O", 0.9037, 0.6377, 0.5792], ["O", 0.3098, 0.4404, 0.8431], ["O", 0.4903, 0.329, 0.3884], ["O", 0.234, 0.3203, 0.5784], ["O", 0.5688, 0.8749, 0.6716], ["O", 0.046, 0.3624, 0.2646], ["Sc", 0.2952, 0.2752, 0.4115], ["O", 0.0704, 0.1439, 0.6673], ["La", 0.5019, 0.516, 0.7467], ["O", 0.5428, 0.0785, 0.4361], ["O", 0.059, 0.1862, 0.8023], ["La", 0.8344, 0.8458, 0.8153], ["La", 0.0689, 0.3296, 0.5202], ["La", 0.7387, 0.0294, 0.4668], ["Sc", 0.9211, 0.4211, 0.6972], ["O", 0.4366, 0.0531, 0.2831], ["O", 0.4445, 0.0292, 0.7475], ["La", 0.229, 0.4488, 0.6573], ["O", 0.8501, 0.8564, 0.4436], ["O", 0.0073, 0.617, 0.7302], ["Sc", 0.1862, 0.5015, 0.7991], ["O", 0.5357, 0.56, 0.3175], ["O", 0.3113, 0.2509, 0.2586], ["O", 0.774, 0.5995, 0.3726], ["O", 0.9059, 0.0418, 0.8915], ["O", 0.0864, 0.8601, 0.4954], ["O", 0.2188, 0.8942, 0.6408], ["O", 0.1393, 0.0759, 0.3811], ["O", 0.7562, 0.4509, 0.6653], ["La", 0.853, 0.1992, 0.8207], ["O", 0.4076, 0.2759, 0.9101], ["O", 0.3466, 0.2729, 0.7173], ["O", 0.0085, 0.4374, 0.8431], ["O", 0.9687, 0.9819, 0.282], ["O", 0.5814, 0.0082, 0.8536], ["O", 0.0238, 0.9121, 0.7368], ["O", 0.7219, 0.3022, 0.8825], ["O", 0.5747, 0.3932, 0.811], ["O", 0.4737, 0.7501, 0.4283], ["O", 0.2269, 0.3731, 0.3535], ["O", 0.3526, 0.8818, 0.5229], ["O", 0.768, 0.9894, 0.7612], ["O", 0.4791, 0.2151, 0.5992], ["O", 0.2611, 0.8891, 0.3904], ["La", 0.1409, 0.7041, 0.5699], ["O", 0.2891, 0.6645, 0.3199], ["O", 0.7513, 0.6477, 0.7555], ["La", 0.5591, 0.2515, 0.6991], ["La", 0.2023, 0.8618, 0.7432], ["Sc", 0.0527, 0.0258, 0.4645], ["O", 0.014, 0.4412, 0.6128], ["La", 0.0012, 0.7274, 0.4101], ["La", 0.4764, 0.1643, 0.8439], ["La", 0.8366, 0.5122, 0.819], ["O", 0.2348, 0.0718, 0.8187], ["O", 0.713, 0.1784, 0.6388], ["La", 0.5568, 0.3546, 0.2934], ["La", 0.4823, 0.9833, 0.6079], ["O", 0.8259, 0.2677, 0.5001], ["Sc", 0.1497, 0.1334, 0.7449], ["O", 0.2769, 0.1484, 0.4839], ["O", 0.7592, 0.5406, 0.2478], ["O", 0.0144, 0.7537, 0.3093], ["O", 0.564, 0.6521, 0.5317], ["O", 0.0146, 0.189, 0.4413], ["La", 0.7703, 0.3776, 0.5738], ["La", 0.7113, 0.3314, 0.4209], ["La", 0.7829, 0.7429, 0.2896], ["La", 0.8213, 0.7678, 0.5347], ["La", 0.2197, 0.5512, 0.4046], ["La", 0.8732, 0.6995, 0.6761], ["La", 0.3357, 0.5201, 0.2737], ["O", 0.3478, 0.4407, 0.4615], ["La", 0.5148, 0.8489, 0.7699], ["O", 0.3455, 0.6021, 0.7376], ["O", 0.259, 0.7266, 0.8165], ["O", 0.7769, 0.821, 0.6261], ["O", 0.6777, 0.471, 0.4933], ["La", 0.977, 0.1543, 0.3383], ["Sc", 0.5571, 0.7278, 0.6165], ["O", 0.734, 0.3209, 0.3243], ["O", 0.788, 0.6534, 0.8781], ["O", 0.497, 0.5345, 0.645], ["O", 0.7413, 0.0288, 0.3703], ["H", 0.2557, 0.2201, 0.2249], ["H", 0.5696, 0.8544, 0.2362], ["H", 0.007, 0.3139, 0.2297], ["H", 0.4721, 0.0557, 0.2459], ["H", 0.775, 0.3273, 0.9168], ["H", 0.2418, 0.7385, 0.8552], ["H", 0.5956, 0.9768, 0.8895], ["H", 0.8566, 0.0013, 0.926]]}, "definitions": "The barrier for holes is the channel's valence edge less the insulator's, and that for electrons is the insulator's conduction edge less the channel's. By our own rule, the glass's valence edge passes over one filled level for every 20 anions, which in oxides usually puts it 0.2 to 0.7 eV under the highest, and with nitrogen can put it further. Its conduction edge passes over up to as many empty levels that are spread over fewer than ten atoms.", "run_times": ["r²SCAN and HSE06 on the channel in our DFT code, 2 runs (3 to 12 atoms): 8 to 30 s each on 16 vCPUs (AMD EPYC, Intel Xeon).", "melt, quench and vibrations of the glass with PET-MAD, 6 runs (100 atoms): 1,864 to 2,225 s each on 4 vCPUs (AMD EPYC).", "r²SCAN relaxation of the glass in our DFT code, 6 runs (100 atoms): 293 to 573 s each on 16 vCPUs (AMD EPYC, Intel Xeon).", "levels of the glass in our DFT code, once with HSE06 and twice with dielectric-dependent PBE0, 6 runs (100 atoms): 297 to 589 s each on 16 vCPUs (AMD EPYC, Intel Xeon).", "melt and quench of the film with PET-MAD, 16 runs (112 atoms): 805 to 1,923 s each on 4 vCPUs (AMD EPYC, Intel Xeon).", "relaxation of the sheet on the film with PET-MAD and D3, 16 runs (148 atoms): 328 to 541 s each on 4 vCPUs (AMD EPYC).", "r²SCAN+rVV10 relaxation of the stack in our DFT code, 15 runs (148 atoms): 87 to 281 s each on 16 vCPUs (AMD EPYC, Intel Xeon).", "r²SCAN+rVV10 relaxation of the stack in our DFT code, with no result as it stopped with an error, 2 runs: 368 to 501 s each on 16 vCPUs (AMD EPYC, Intel Xeon)."]}